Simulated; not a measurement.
{"material": "amorphous SiO₂/largely crystalline HfO₂ with an oxide layer of 50% Li and 50% Sr", "family": "dipole layers between amorphous silica and largely crystalline hafnia", "design": {"dopant": "Sr", "codopant": "Li", "share": 50}, "added_cations_1e14_per_cm2": {"Li": 3.63, "Sr": 3.63}, "method": "Learned potentials made this structure. NEP89 quenched the two films, and PET-MAD relaxed them, and then, with every mass set to 25 u, melted the middle of the stack at 5000 K, held it at 3200 K for 4.5 ps, cooled it to 1400 K in 9 ps and then to 100 K, and relaxed it. r²SCAN at 500 eV (PAW, Γ point, dipole correction) then relaxed it for up to 12 steps, towards 0.12 eV/Å. Atoms tagged 0 stayed where the potentials put them, and those tagged 2 moved as one body. The undoped stacks' and crystalline oxides' values were calculated beforehand in the DFT code, with the same PAW files. A threshold shift is the vacuum step of a blank, which is the same stack with a layer of HfO₂, less this stack's.", "check_against_measurements": "This method missed its check: for six elements, differences between mean shifts were 0.32 V off, where 0.25 was allowed and predicting no change gives 0.44. That supports a large change's direction, and not its size. The other quantities are unchecked. No measured shift was compared for Li. Measured with Sr alone, in other stacks: the most negative of five caps of unknown dose (Kirsch et al., Applied Physics Letters, 2008), whose shifts were 0.25 to 0.6 V in size (Sivasubramani et al., VLSI Symposium 2007).", "limits": "There is no silicon channel, gate metal or fixed charge, and the layer was put at the interface by hand. The potentials have no explicit long-range electrostatics. PET-MAD's energies favour large dipoles more than r²SCAN's do, so it probably exaggerates differences between layers. The slab's free faces can set its gap. The melt's height is fixed by an assumed volume for each oxide, which the added thickness mostly repeats.", "note": "This is one small glass. Its step scatters from glass to glass by 0.6 to 1.2 V, depending on the layer, so only the mean of many is a prediction. A state's shares are as the DFT code divides it among the atoms, and another division would give other shares.", "zero_of_the_shifts": "The blank only adds HfO₂ to HfO₂, which should shift nothing, yet its vacuum step lies 0.26 ± 0.05 V from that of the stack with no layer, for an unknown cause. So the zero of these shifts is unsure by about that much, and those from the blank were mostly more negative than the measured ones.", "threshold_shift_of_all_cells_V": {"mean": -0.884, "standard_error": 0.082, "cells": 128, "mean_from_the_stack_with_no_layer": -0.619}, "r2SCAN": {"vacuum_step_hafnia_less_silica_eV": -0.696, "slab_gap_eV": 4.373, "highest_filled_state_shares": {"O": 0.95, "Si": 0.0, "Hf": 0.04, "Sr": 0.0, "Li": 0.0}, "lowest_empty_state_shares": {"O": 0.5, "Si": 0.02, "Hf": 0.37, "Sr": 0.08, "Li": 0.02}, "threshold_shift_V": -0.693, "largest_force_left_eV_per_angstrom": 0.07, "dopants": {"Li": {"effective_coordination_number": 3.94, "oxygen_bond_angstrom": 2.017, "share_of_its_oxygens_on_Si": 0.29, "share_of_its_oxygens_on_Hf": 0.88}, "Sr": {"effective_coordination_number": 5.41, "oxygen_bond_angstrom": 2.495, "share_of_its_oxygens_on_Si": 0.26, "share_of_its_oxygens_on_Hf": 0.95}}, "Si_O_Si_bridges": 42, "oxygens_on_one_Si": 12, "O_O_bonds": 0}, "structure_from_the_learned_potentials": {"cell_angstrom": [10.5, 10.5, 28.0], "elements": "O O O Si O O Si Si O O O O O O Si O O Si Si O O O Si O O Si Si Si Si O O O Si Si O O O O O O O O O Si O Si O O O O O O Si Si Si O Si O Si O Si O O Si O Si Si O O O O O O O Hf O O O Hf O O O Hf O O O O Hf Hf Hf O Hf Hf Hf O Hf Hf O Hf O Hf Hf O O O Hf Hf O O O O O Hf O O O Hf O O O Hf Hf O Hf O Hf Hf O O O O O O O O O Hf O O O O O O O Sr Li Sr O O O Li Li Sr Sr O Li O O", "tags": "00101011101100111000011000001111010101111000110011001100011111110000110021212221121112122211212111211121221221111212221222212111111222112222121211111111111111", "positions_angstrom": [[1.993, 1.491, 8.731], [4.124, 2.274, 7.334], [6.02, 3.793, 14.556], [9.264, 4.665, 5.81], [10.052, 9.657, 11.93], [5.684, 2.677, 5.303], [4.623, 9.861, 9.382], [5.241, 1.286, 11.603], [9.018, 8.673, 9.695], [8.797, 4.752, 7.364], [5.959, 10.438, 12.175], [0.891, 5.572, 9.056], [2.145, 7.383, 7.794], [10.11, 0.345, 8.486], [6.947, 3.861, 11.07], [9.644, 6.969, 11.871], [3.027, 3.738, 9.627], [0.971, 0.713, 7.724], [4.201, 2.12, 5.728], [4.209, 0.537, 5.366], [8.827, 8.846, 5.82], [6.341, 2.372, 11.072], [8.752, 10.156, 9.072], [0.707, 1.694, 6.441], [6.186, 9.282, 5.799], [2.077, 8.446, 6.562], [9.853, 7.606, 6.129], [4.667, 9.713, 6.187], [1.934, 1.713, 15.841], [2.554, 8.062, 12.333], [6.078, 4.789, 12.059], [6.889, 4.416, 9.503], [0.854, 7.152, 8.759], [9.828, 3.334, 10.785], [7.365, 2.613, 7.433], [4.428, 0.764, 10.244], [4.688, 10.034, 7.776], [3.511, 8.774, 9.863], [3.98, 5.255, 13.738], [1.088, 8.031, 10.089], [5.211, 7.867, 11.8], [10.065, 7.369, 7.756], [2.804, 2.816, 5.155], [7.881, 3.848, 8.351], [4.501, 1.942, 12.874], [6.234, 9.024, 11.423], [1.689, 9.894, 7.166], [1.978, 3.761, 7.432], [9.163, 3.25, 9.302], [2.781, 6.121, 10.696], [3.549, 8.567, 5.886], [7.71, 10.076, 7.823], [5.635, 5.029, 13.606], [1.901, 4.857, 10.102], [2.926, 2.761, 8.301], [8.186, 3.61, 5.137], [1.425, 3.113, 6.047], [6.078, 9.278, 9.83], [9.31, 0.628, 11.79], [8.83, 0.878, 13.342], [2.581, 7.783, 10.751], [10.247, 1.884, 11.395], [8.343, 0.486, 10.447], [9.204, 8.355, 11.282], [9.304, 6.249, 5.393], [7.235, 2.443, 5.811], [7.643, 9.903, 6.212], [7.726, 0.898, 5.521], [8.499, 3.856, 11.66], [0.739, 4.142, 11.036], [0.268, 4.088, 5.476], [0.856, 7.983, 5.578], [8.294, 4.808, 22.811], [4.176, 8.255, 19.257], [1.75, 3.056, 22.435], [1.197, 6.309, 18.306], [8.291, 1.309, 22.806], [0.278, 10.057, 21.049], [9.664, 8.306, 21.336], [4.495, 10.013, 17.021], [2.605, 3.134, 15.289], [0.276, 3.058, 21.048], [9.779, 10.249, 14.868], [8.91, 8.522, 14.595], [9.445, 4.74, 19.269], [3.001, 10.064, 20.852], [2.337, 8.641, 17.514], [1.75, 10.057, 22.437], [1.75, 6.555, 22.431], [7.001, 6.556, 22.439], [1.498, 3.631, 17.818], [3.221, 2.969, 18.541], [4.416, 8.308, 21.333], [3.033, 9.254, 15.661], [3.044, 8.309, 22.803], [8.244, 10.211, 18.706], [4.21, 7.407, 13.419], [0.749, 5.44, 15.579], [6.997, 3.056, 22.435], [4.642, 8.948, 14.509], [8.004, 3.148, 18.768], [10.454, 4.879, 17.474], [0.601, 1.308, 22.863], [4.175, 1.285, 19.233], [3.044, 4.806, 22.801], [9.664, 1.307, 21.336], [3.38, 10.003, 18.623], [5.853, 8.31, 22.863], [5.526, 3.056, 21.045], [1.031, 9.364, 15.088], [9.51, 1.302, 19.214], [3.811, 5.862, 16.932], [4.706, 2.153, 14.884], [3.003, 6.558, 20.847], [6.139, 6.506, 14.037], [5.529, 6.558, 21.049], [4.412, 1.306, 21.336], [0.603, 4.809, 22.861], [9.114, 3.289, 17.095], [8.252, 10.057, 20.852], [6.999, 10.057, 22.435], [9.662, 4.807, 21.336], [8.294, 8.307, 22.809], [2.708, 5.215, 15.469], [0.603, 8.304, 22.862], [3.069, 6.598, 18.673], [7.916, 6.713, 18.738], [6.261, 1.183, 15.405], [9.003, 6.354, 17.163], [2.156, 1.196, 17.437], [4.54, 2.91, 17.027], [8.251, 6.557, 20.853], [0.279, 6.556, 21.041], [5.852, 4.807, 22.86], [3.027, 0.748, 15.053], [6.915, 4.859, 18.519], [4.415, 4.806, 21.331], [5.85, 1.306, 22.862], [2.997, 3.052, 20.848], [3.043, 1.308, 22.811], [3.985, 4.783, 19.208], [8.248, 3.06, 20.851], [9.387, 8.371, 19.232], [5.53, 10.058, 21.043], [0.519, 7.286, 13.715], [5.276, 4.681, 17.606], [8.186, 2.712, 14.914], [7.683, 8.539, 11.911], [0.37, 1.564, 15.488], [7.046, 1.348, 18.456], [5.491, 1.268, 17.493], [0.056, 1.809, 17.679], [0.048, 8.147, 17.148], [6.637, 9.202, 15.814], [2.715, 7.249, 14.899], [7.858, 7.304, 13.382], [8.998, 10.274, 16.75], [7.072, 8.457, 18.162]]}, "structure_after_r2SCAN": {"cell_angstrom": [10.5, 10.5, 28.0], "elements": "O O O Si O O Si Si O O O O O O Si O O Si Si O O O Si O O Si Si Si Si O O O Si Si O O O O O O O O O Si O Si O O O O O O Si Si Si O Si O Si O Si O O Si O Si Si O O O O O O O Hf O O O Hf O O O Hf O O O O Hf Hf Hf O Hf Hf Hf O Hf Hf O Hf O Hf Hf O O O Hf Hf O O O O O Hf O O O Hf O O O Hf Hf O Hf O Hf Hf O O O O O O O O O Hf O O O O O O O Sr Li Sr O O O Li Li Sr Sr O Li O O", "tags": "00101011101100111000011000001111010101111000110011001100011111110000110021212221121112122211212111211121221221111212221222212111111222112222121211111111111111", "positions_angstrom": [[1.993, 1.491, 8.731], [4.124, 2.274, 7.334], [5.969, 3.715, 14.535], [9.264, 4.665, 5.81], [10.034, 9.623, 11.883], [5.684, 2.677, 5.303], [4.613, 9.856, 9.372], [5.231, 1.268, 11.57], [8.997, 8.661, 9.663], [8.797, 4.752, 7.364], [5.923, 10.407, 12.149], [0.893, 5.571, 9.051], [2.145, 7.383, 7.794], [10.11, 0.345, 8.486], [6.949, 3.829, 11.057], [9.599, 6.921, 11.791], [3.036, 3.744, 9.62], [0.971, 0.713, 7.724], [4.201, 2.12, 5.728], [4.209, 0.537, 5.366], [8.827, 8.846, 5.82], [6.364, 2.332, 11.058], [8.752, 10.15, 9.06], [0.707, 1.694, 6.441], [6.186, 9.282, 5.799], [2.077, 8.446, 6.562], [9.853, 7.606, 6.129], [4.667, 9.713, 6.187], [1.872, 1.618, 15.741], [2.526, 8.058, 12.319], [6.071, 4.742, 12.046], [6.888, 4.405, 9.501], [0.854, 7.152, 8.759], [9.824, 3.309, 10.774], [7.365, 2.613, 7.433], [4.427, 0.768, 10.205], [4.688, 10.034, 7.776], [3.486, 8.788, 9.851], [3.944, 5.162, 13.68], [1.075, 8.033, 10.082], [5.186, 7.825, 11.77], [10.065, 7.369, 7.756], [2.804, 2.816, 5.155], [7.881, 3.848, 8.351], [4.459, 1.93, 12.806], [6.204, 8.992, 11.405], [1.689, 9.894, 7.166], [1.978, 3.761, 7.432], [9.165, 3.238, 9.288], [2.77, 6.124, 10.691], [3.549, 8.567, 5.886], [7.71, 10.076, 7.823], [5.598, 4.954, 13.589], [1.899, 4.85, 10.096], [2.926, 2.761, 8.301], [8.186, 3.61, 5.137], [1.425, 3.113, 6.047], [6.057, 9.25, 9.813], [9.296, 0.595, 11.758], [8.779, 0.808, 13.293], [2.568, 7.791, 10.741], [10.235, 1.856, 11.384], [8.323, 0.471, 10.426], [9.169, 8.327, 11.245], [9.304, 6.249, 5.393], [7.235, 2.443, 5.811], [7.643, 9.903, 6.212], [7.726, 0.898, 5.521], [8.499, 3.831, 11.65], [0.738, 4.117, 11.017], [0.268, 4.088, 5.476], [0.856, 7.983, 5.578], [8.194, 4.668, 22.722], [4.093, 8.117, 19.17], [1.65, 2.915, 22.346], [1.116, 6.181, 18.223], [8.192, 1.168, 22.718], [0.179, 9.916, 20.961], [9.565, 8.165, 21.247], [4.422, 9.889, 16.951], [2.54, 3.038, 15.186], [0.177, 2.917, 20.959], [9.728, 10.152, 14.797], [8.874, 8.416, 14.509], [9.373, 4.605, 19.176], [2.902, 9.923, 20.763], [2.251, 8.522, 17.433], [1.651, 9.916, 22.348], [1.651, 6.414, 22.342], [6.902, 6.415, 22.35], [1.438, 3.505, 17.69], [3.142, 2.839, 18.46], [4.317, 8.168, 21.244], [2.961, 9.159, 15.589], [2.945, 8.168, 22.714], [8.166, 10.084, 18.629], [4.167, 7.319, 13.367], [0.678, 5.335, 15.496], [6.898, 2.915, 22.347], [4.579, 8.856, 14.448], [7.925, 3.021, 18.684], [10.379, 4.748, 17.385], [0.502, 1.166, 22.774], [4.086, 1.152, 19.142], [2.945, 4.665, 22.712], [9.565, 1.166, 21.247], [3.299, 9.861, 18.547], [5.754, 8.169, 22.775], [5.427, 2.914, 20.956], [0.97, 9.262, 15.01], [9.445, 1.15, 19.125], [3.745, 5.752, 16.854], [4.644, 2.069, 14.83], [2.903, 6.417, 20.758], [6.102, 6.433, 14.016], [5.429, 6.417, 20.96], [4.312, 1.165, 21.247], [0.504, 4.668, 22.772], [9.049, 3.151, 17.017], [8.153, 9.916, 20.763], [6.9, 9.916, 22.346], [9.563, 4.666, 21.247], [8.195, 8.166, 22.72], [2.638, 5.116, 15.398], [0.504, 8.163, 22.773], [2.985, 6.469, 18.594], [7.844, 6.581, 18.644], [6.188, 1.078, 15.332], [8.927, 6.219, 17.068], [2.075, 1.069, 17.328], [4.462, 2.798, 16.948], [8.151, 6.416, 20.764], [0.179, 6.415, 20.953], [5.753, 4.666, 22.771], [2.977, 0.651, 14.964], [6.843, 4.72, 18.428], [4.316, 4.666, 21.242], [5.751, 1.165, 22.773], [2.898, 2.911, 20.759], [2.944, 1.167, 22.722], [3.901, 4.648, 19.117], [8.149, 2.919, 20.762], [9.302, 8.231, 19.141], [5.431, 9.917, 20.954], [0.469, 7.189, 13.652], [5.187, 4.563, 17.534], [8.122, 2.608, 14.859], [7.657, 8.514, 11.883], [0.311, 1.465, 15.369], [6.976, 1.216, 18.377], [5.402, 1.141, 17.428], [-0.034, 1.666, 17.569], [-0.038, 8.02, 17.062], [6.58, 9.089, 15.73], [2.654, 7.144, 14.826], [7.827, 7.225, 13.316], [8.939, 10.158, 16.667], [7.005, 8.321, 18.06]]}, "run_times": ["melt and quench of 2 cells with the learned potential PET-MAD, 64 runs (158 atoms): 2,682 to 5,552 s each on 4 vCPUs (AMD EPYC, Intel Xeon).", "r²SCAN relaxation, 128 runs (158 atoms): 75 to 1,528 s each on 16 vCPUs (AMD EPYC, Intel Xeon).", "HSE06 single point, 4 runs (158 atoms): 374 to 922 s each on 16 vCPUs (AMD EPYC, Intel Xeon)."]}